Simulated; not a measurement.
{"formula": "Ba4SrS5", "space_group": "Immm", "property": "spin–orbit splittings at the band edges", "method": {"name": "r²SCAN with spin–orbit coupling", "program": "dft", "known_error": "In our tests on 11 semiconductors with no atom heavier than tellurium, r²SCAN's split-off energies were typically 5% under the measured ones (in Carrier and Wei, arXiv:cond-mat/0403409), while its gaps are usually too narrow, and its spin splittings have had only one test against measurement (Sakano et al., arXiv:1205.3005)."}, "notes": ["The bands, and so the gap, were made self-consistent with spin–orbit coupling, with no atom moved.", "The crystal has an inversion, which with time reversal keeps every level twofold, so no band's spins are split.", "Coordinates of k are in the reciprocal axes of the conventional cell.", "The remaining notes are on the crystal's structure and ground state.", "The gap in r²SCAN+rVV10 is typically 20 to 30% too narrow, by our tests."], "caution": "Some of these results are doubtful; see the notes after them.", "values": {"r²SCAN_gap_without_the_coupling_eV": 2.59, "r²SCAN_gap_with_the_coupling_eV": 2.55, "valence_top_at": "Γ", "conduction_bottom_at": "zone-boundary point k = (0, 0, 1)", "valence_spin_splitting_meV": 0, "valence_spin_splitting_coefficient_α_eV_Å": 0, "conduction_spin_splitting_meV": 0, "conduction_spin_splitting_coefficient_α_eV_Å": 0}, "structure": {"cell": {"a": 4.46, "b": 6.33, "c": 22.366}, "sites": [["Ba", "4i", 0, 0, 0.1976], ["Ba", "4i", 0, 0, 0.4012], ["Sr", "2a", 0, 0, 0], ["S", "2d", 0.5, 0, 0.5], ["S", "4j", 0.5, 0, 0.094], ["S", "4j", 0.5, 0, 0.2988]], "relaxed_in": "r²SCAN+rVV10", "starting_structure": "a calculated one from the Alexandria database"}, "ground_state": {"method": "r²SCAN+rVV10", "program": "dft", "energy_above_hull_meV_per_atom": 12, "magnetic_order": "none"}, "notes_on_the_results": {"notes": ["Without the coupling, the valence edge at Γ has three levels within 6.9 meV. With it, the second pair of levels there lies 5.0 meV lower than the first, and the third 134 meV lower. The closest fit to one threefold level has a split-off energy of 131 meV. That doesn't count as a value, since without the coupling another level lies only 249 meV beyond them, and may be among those pairs.", "Without the coupling, the conduction edge isn't a threefold level that lies clear of the other bands, so it gets no split-off energy."]}, "run_times": {"this_property": ["r²SCAN single point, 2 runs (10 atoms): 8 s (25 k-points) and 18 s (120 k-points) on 4 vCPUs (AMD EPYC).", "r²SCAN single point with band energies, 2 runs (10 atoms, 25 k-points): 12 s (bands at 13 k-points) and 20 s (bands at 52 k-points) on 4 vCPUs (AMD EPYC).", "r²SCAN+SOC single point with band energies (10 atoms, 25 k-points, with a search for the band edges over many further k-points): 13 s on 16 vCPUs (AMD EPYC).", "Together these used 7.3 vCPU-minutes."]}}